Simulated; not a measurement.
{"subject": "Diffusion of one Sn adatom on bare TiN(100)", "series": ["Adatoms on bare TiN(100), in which the adatom changes", "Sn adatoms on bare faces of compounds and semiconductors, in which the substrate changes"], "substrate": "The cell has Ti₃₆N₃₆ and one adatom, in 8.96 × 8.96 Å at 90°, and is 21.9 Å high. The slab was cut from the bulk crystal, with 4 atomic layers. The lowest 2 are held at the bulk's places. Its lattice constants are r²SCAN+rVV10's. The clean slab was relaxed in each semilocal method, also from one random shake, which found nothing lower by over 0.02 eV.", "method": {"r²SCAN+rVV10": "Plane-wave PAW in the DFT code, with a cutoff of 510 eV (the middle of a smooth one), 4 × 4 k-points shifted off Γ, Gaussian smearing of 0.15 eV extrapolated to zero, and a dipole correction. Sites and saddles were run without spin, unless a test of each found a lower magnetic state. Each site and saddle is converged to 0.03 eV/Å on DFT's own forces, and each saddle's DFT curvature along its path is negative or nearly zero, unless a doubt says otherwise. Forces had an SCF tolerance of 1e-6 eV an atom, which is looser than the default. Each energy had the default, and the program's search for lower electronic states.", "rev-vdW-DF2": "Converged in the same way in the same cell, with a cutoff of 510 eV. Its points began at r²SCAN+rVV10's, and it had no search of its own for other sites or paths.", "RPBE": "Converged in the same way in the same cell, with a cutoff of 510 eV. Its points began at r²SCAN+rVV10's, and it had no search of its own for other sites or paths.", "search": "The learned potential PET-MAD-S v1.6.0, corrected to this case's 13 r²SCAN+rVV10 points, proposed the structures. From 6 unlike places it found 1 site and traced 1 path between sites. Exchange with the surface's atoms isn't covered. Every energy here is DFT's, but which sites a saddle joins, and the stability of each point in other directions, rest on that corrected potential.", "left_out": "The energies have no zero-point or thermal part, and no spin–orbit coupling. The cell is neutral, and the surface has no defects but those named."}, "known_errors": ["Against 87 measured barriers on flat faces, mostly of metals, r²SCAN+rVV10's median error is 26% (0.08 eV), more often too high than too low, which misses our mark of 20%. Between cases that share an adatom or a substrate and differ by over 0.1 eV, it has the right order in 169 of 186 pairs, with a mean error of 47% of the mean difference. The measurements have errors too, and those of different laboratories sometimes differ severalfold. Only 9 of them aren't on metals (Ge(001), Si(001), TiO2(110), graphene), and there the median error is 31% (0.09 eV), or 26% in PBEsol.", "Against 26 measured adsorption energies of metal atoms, nearly all on metals, r²SCAN+rVV10's median error is 26% (0.53 eV; always guessing the measured median gives 15%), and it binds too strongly in 21. That misses our mark of 10%.", "A harder search from other starts, begun on another potential, was made for 19 random cases of this sort (4 slower ones, on the less symmetric faces above all, had not ended, and may do worse). It changed 1 of 18 barriers by over 0.03 eV (+0.12 eV), and 3 more had a value in only one of the searches. Rearranged structures are only met by chance, and it met one over 0.1 eV below the usual search's lowest in 4 of those cases. In one its lowest site was 0.1 eV (3%) lower.", "Thicker or wider slabs of this sort weren't tried with an adatom."], "meanings": "An adsorption energy is from the clean slab and the free atom, and is negative where the atom binds. A barrier for hopping is the highest saddle on the lowest route that was found from the adatom's lowest site to a copy of it, less that site's energy. A structure counts as rearranged, and not as a site, if an atom of the slab has left its place, or if the adatom lies over 2 Å below where it would touch the slab from above (by covalent radii).", "doubts": ["Some of these results are doubtful; see the notes after them."], "energies_eV": {"barrier for hopping, in the easiest direction": {"r²SCAN+rVV10": 0.786, "rev-vdW-DF2": 0.658, "RPBE": 0.624}, "adsorption energy": {"r²SCAN+rVV10": -3.006, "rev-vdW-DF2": -2.877, "RPBE": -2.103}}, "agreement_between_methods": ["The barrier for hopping spans 0.162 eV among these 3 methods, or 24% of their mean size.", "The adsorption energy spans 0.903 eV among these 3 methods, or 34% of their mean size.", "They agree on the sign of each energy that more than one of them gives."], "rates_per_second": {"about": "At 25, 100, 250 and 400 °C, for crossing one copy of that saddle from the site that its barrier counts from, by transition-state theory with no tunnelling or recrossing. Every method takes r²SCAN+rVV10's prefactors, which treat the adatom alone, on a held slab, as a quantum harmonic oscillator. The prefactors haven't been checked against measurements, and an error of 0.1 eV in a barrier changes a rate 49-fold at 25 °C and 5.6-fold at 400 °C.", "hopping, in the easiest direction": {"prefactor": "1.6e12, 1.6e12, 1.6e12, 1.6e12 (from vibrations of 2.1, 2.1 and 5.0 THz at the site, and 3.2 and 4.2 THz across the saddle)", "r²SCAN+rVV10": "8.2e-2, 3.8e1, 4.2e4, 2.1e6", "rev-vdW-DF2": "1.2e1, 2.1e3, 7.3e5, 1.9e7", "RPBE": "4.5e1, 5.9e3, 1.5e6, 3.4e7", "fastest_over_slowest": "5.5e2, 1.5e2, 36, 16"}}, "routes_in_r²SCAN+rVV10": {"barrier for hopping, in the easiest direction": "Routes of this height span the whole plane. On the corrected potential one of them has 1 move, of 3.0 Å, and advances by (-3.0, 0.0) Å."}, "sites_and_saddles_in_r²SCAN+rVV10": {"lowest site": {"nearest_neighbours_A": "1 N at 2.18, 4 Ti at 3.04", "height_over_the_clean_slab's_outermost_atom_A": 2.05, "most_displaced_atom_of_the_slab": "N, by 0.12 Å", "adatom's_Bader_charge_e": -0.19, "adatom's_Hirshfeld_moment_muB": 0.0, "change_in_the_work_function_eV": 0.88, "atoms_around_the_adatom_A": "Sn 0.00 0.00 0.00; N 0.00 0.00 -2.18; Ti -1.53 -1.53 -2.14; Ti -1.53 1.53 -2.14; Ti 1.53 1.53 -2.14; Ti 1.53 -1.53 -2.14; N -3.01 0.00 -2.09; N 0.00 -3.01 -2.09; N 0.00 3.01 -2.09; N 3.01 0.00 -2.09; Ti 0.00 0.00 -4.18"}, "saddle of the hop": {"energy_over_the_lowest_site_eV": 0.786, "nearest_neighbours_A": "2 N at 2.51, 2 Ti at 2.73", "height_over_the_clean_slab's_outermost_atom_A": 2.07, "most_displaced_atom_of_the_slab": "Ti, by 0.14 Å", "adatom's_Bader_charge_e": 0.1, "adatom's_Hirshfeld_moment_muB": 0.0, "change_in_the_work_function_eV": 0.49, "adatom's_rough_share_of_the_motion_along_the_path": 0.94, "atoms_around_the_adatom_A": "Sn 0.00 0.00 0.00; N -1.50 0.00 -2.02; N 1.50 0.00 -2.02; Ti 0.00 -1.62 -2.19; Ti 0.00 1.63 -2.19; N 1.50 -3.01 -2.10; N -1.50 -3.01 -2.10; N 1.50 3.01 -2.10; N -1.50 3.01 -2.10; Ti 3.00 -1.50 -2.22; Ti 3.00 1.50 -2.22; Ti -3.00 -1.50 -2.22; Ti -3.00 1.50 -2.22"}}, "clean_surface": {"work_function_eV": {"r²SCAN+rVV10": 2.79, "rev-vdW-DF2": 3.18, "RPBE": 2.71}, "top_layer's_d_band_centre_from_the_Fermi_level_eV": {"r²SCAN+rVV10": {"Ti": 0.83}}}, "free_atom": {"moment_muB": {"r²SCAN+rVV10": 2.0, "rev-vdW-DF2": 2.0, "RPBE": 2.0}, "has_fractional_occupations_in": ["rev-vdW-DF2"]}, "notes_on_the_results": {"doubts": ["For the saddle of the hop, the program warned in r²SCAN+rVV10 that some electron density remains in the middle of the vacuum.", "For the clean slab, the program warned in r²SCAN+rVV10 that it couldn't rule out a lower magnetic state.", "For the lowest site and saddle of the hop, the program warned in rev-vdW-DF2 that some electron density remains in the middle of the vacuum.", "For the lowest site and saddle of the hop, the program warned in RPBE that some electron density remains in the middle of the vacuum."]}, "run_times": ["r²SCAN+rVV10 relaxation of a clean slab (72 atoms): 568 s on 16 vCPUs (AMD EPYC).", "search for sites and paths on the learned potential PET-MAD-S v1.6.0 (73 atoms): 42 s on 8 vCPUs (Intel Xeon).", "r²SCAN+rVV10 single points that steer the search in the DFT code, 2 runs (73 atoms): 51 to 397 s each on 16 vCPUs (AMD EPYC, AMD EPYC 9755).", "search for sites and paths on the learned potential PET-MAD-S v1.6.0, corrected to the DFT points so far, 2 runs (73 atoms): 218 to 219 s each on 8 vCPUs (AMD EPYC).", "r²SCAN+rVV10 points that settle a minimum, and its search for lower states, in the DFT code (73 atoms): 838 s on 16 vCPUs (AMD EPYC).", "r²SCAN+rVV10 points that settle a saddle, and its search for lower states, in the DFT code (73 atoms): 1,058 s on 16 vCPUs (Intel Xeon).", "r²SCAN+rVV10 single point of a clean slab, with the search for lower states, in the DFT code (72 atoms): 603 s on 16 vCPUs (AMD EPYC).", "r²SCAN+rVV10 states of a free atom in the DFT code (1 atoms): 259 s on 8 vCPUs (AMD EPYC).", "r²SCAN+rVV10 single points for the adatom's vibrations in the DFT code, 2 runs (73 atoms): 291 to 309 s each on 16 vCPUs (Intel Xeon, Intel Xeon 6975P-C).", "rev-vdW-DF2 relaxation of a clean slab, 2 runs (72 atoms): 22 to 269 s each on 16 vCPUs (AMD EPYC).", "rev-vdW-DF2 single point of a clean slab, with the search for lower states, in the DFT code (72 atoms): 230 s on 16 vCPUs (AMD EPYC).", "rev-vdW-DF2 states of a free atom in the DFT code (1 atoms): 86 s on 8 vCPUs (AMD EPYC).", "rev-vdW-DF2 points that settle a minimum, and its search for lower states, in the DFT code (73 atoms): 488 s on 16 vCPUs (Intel Xeon).", "rev-vdW-DF2 points that settle a saddle, and its search for lower states, in the DFT code (73 atoms): 1,256 s on 16 vCPUs (Intel Xeon).", "RPBE relaxation of a clean slab, 2 runs (72 atoms): 26 to 219 s each on 16 vCPUs (AMD EPYC).", "RPBE single point of a clean slab, with the search for lower states, in the DFT code (72 atoms): 207 s on 16 vCPUs (AMD EPYC).", "RPBE states of a free atom in the DFT code (1 atoms): 86 s on 8 vCPUs (AMD EPYC).", "RPBE points that settle a minimum, and its search for lower states, in the DFT code (73 atoms): 1,147 s on 16 vCPUs (Intel Xeon).", "RPBE points that settle a saddle, and its search for lower states, in the DFT code (73 atoms): 618 s on 16 vCPUs (Intel Xeon)."]}